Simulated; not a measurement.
{"formula": "C13H15ClMoO3", "space_group": "P-1", "property": "band gap", "method": {"name": "HSE06, without phonons or spin–orbit coupling, but for the values that name the coupling", "program": "dft", "known_error": ""}, "notes": ["HSE06's band edges were sought on its k-mesh, at points where the ground state's bands lie at or near their edges, and where its own levels pointed to a narrower gap. So a place that symmetry doesn't fix is usually taken from those bands, and is only rough.", "Coordinates of k are in the reciprocal axes of the conventional cell."], "structure": {"cell": {"a": 6.666, "b": 8.034, "c": 14.298, "alpha": 101, "beta": 93.98, "gamma": 114.25}, "sites": [["Mo", "2i", 0.0705, 0.0572, 0.2622], ["H", "2i", -0.0031, 0.606, 0.1196], ["H", "2i", 0.0374, 0.7409, 0.032], ["H", "2i", 0.1236, 0.6092, 0.2711], ["H", "2i", 0.2168, 0.7626, 0.3878], ["H", "2i", 0.2355, 0.6604, 0.0645], ["H", "2i", 0.23, 0.0273, 0.0062], ["H", "2i", 0.2628, 0.5556, 0.7601], ["H", "2i", 0.3341, 0.2657, 0.0711], ["H", "2i", 0.3249, 0.8581, 0.5649], ["H", "2i", 0.4083, 0.7185, 0.3206], ["H", "2i", 0.412, 0.0929, 0.47], ["H", "2i", 0.3833, 0.5155, 0.6568], ["H", "2i", 0.4232, 0.6839, 0.5492], ["H", "2i", 0.5201, 0.1639, 0.0459], ["H", "2i", 0.4874, 0.4716, 0.2279], ["C", "2i", 0.0621, 0.0757, 0.6396], ["C", "2i", 0.0717, 0.2674, 0.3633], ["C", "2i", 0.121, 0.7159, 0.0924], ["C", "2i", 0.2283, 0.1323, 0.8107], ["C", "2i", 0.2447, 0.892, 0.1702], ["C", "2i", 0.2563, 0.7398, 0.3151], ["C", "2i", 0.2944, 0.9022, 0.2711], ["C", "2i", 0.3441, 0.0786, 0.1578], ["C", "2i", 0.3548, 0.1364, 0.065], ["C", "2i", 0.4233, 0.0965, 0.3206], ["C", "2i", 0.4208, 0.5866, 0.7331], ["C", "2i", 0.4495, 0.2063, 0.2509], ["C", "2i", 0.4742, 0.8342, 0.5753], ["O", "2i", 0.0865, 0.392, 0.4228], ["O", "2i", 0.1443, 0.1557, 0.5831], ["O", "2i", 0.3897, 0.2523, 0.8562], ["Cl", "2i", 0.0206, 0.7503, 0.8388]], "relaxed_in": "r²SCAN+rVV10", "starting_structure": "a measured one from the Crystallography Open Database"}, "values": {"band_gap_eV": 3.26, "gap_type": "direct", "valence_top_at": "near k = (0, 0.22, −0.56)", "conduction_bottom_at": "near k = (0, 0.22, −0.56)", "least_direct_gap_eV": 3.26, "band_gap_with_spin_orbit_eV": 3.26}, "ground_state": {"method": "r²SCAN+rVV10", "program": "dft", "energy_above_hull_meV_per_atom": 171, "band_gap_eV": 2.48, "magnetic_order": "none"}, "notes_on_the_results": {"notes": ["The valence bands are as high at the zone-boundary point k = (0, 0, 0.5), to within 0.01 eV.", "The conduction bands are as low at the zone-boundary point k = (0, 0.5, −0.5), to within 0.01 eV.", "Spin–orbit coupling doesn't change the gap in r²SCAN on this structure, and so is taken not to change HSE06's.", "The remaining notes are on the crystal's structure and ground state.", "Its volume ends 5% smaller than in the measured structure from which it began. The calculation leaves out thermal and zero-point expansion."]}, "run_times": {"this_property": ["HSE06 single point with band energies (66 atoms, 18 k-points, bands at 9 k-points): 41 s on 32 vCPUs (Intel Xeon).", "r²SCAN single point, 2 runs (66 atoms): 10 s (18 k-points) and 25 s (72 k-points) on 16 vCPUs (AMD EPYC).", "r²SCAN single point with band energies, 2 runs (66 atoms, 18 k-points): 23 s (bands at 55 k-points) and 32 s (bands at 67 k-points) on 16 vCPUs.", "r²SCAN+SOC single point with band energies (66 atoms, 18 k-points, with a search for the band edges over many further k-points): 45 s on 16 vCPUs (AMD EPYC).", "Together these used 58 vCPU-minutes.", "Of these, the runs added for a study of the band edges with spin–orbit coupling (methods run: r²SCAN, r²SCAN+SOC) used 36 vCPU-minutes.", "A calculation may also rest on runs that weren't added for it."]}}